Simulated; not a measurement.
{"formula": "FeP4", "space_group": "C2/c", "property": "surface energy and band edges", "of": {"face": "(1 3 1)", "termination": "P, with P at 0.24 Å and Fe at 0.57 Å beneath it as cut"}, "method": {"name": "r²SCAN on a slab, with HSE06 for the band edges that are marked so", "program": "dft", "known_error": "In our tests on ten faces, ionisation energies were on average 0.4 eV off in HSE06 and 0.8 in r²SCAN, and up to 1.1 and 1.7 too low (MgO), and seven faces' affinities 0.3 and 0.4 eV off on average, and up to 0.9 and 1.2; the surface energy is untested."}, "notes": ["The slab has no spin, so any moment that Fe would take up at the face is left out.", "The band edges given are the crystal's own.", "Broken P–P bonds may be left dangling, and a face that rebonds can have a far lower energy and other band edges.", "The surface stress is rough: in our test on one face of a metal, it went from 0.8 to 1.9 N/m with the mesh and the thickness.", "The cut breaks 7.6 Fe–P (2.18 to 2.26 Å) and 3.8 P–P (2.25 to 2.29 Å) bonds per nm², for the two new faces together.", "The slab is bare and stoichiometric. A learned potential (PET-OMat) chose its cut and starting positions, from which r²SCAN relaxed it, with its middle held. A reconstruction may have been missed.", "The remaining notes are on the crystal's structure and ground state.", "The gap in r²SCAN is typically 20 to 30% too narrow, by our tests."], "caution": "Some of these results are doubtful; see the notes after them.", "structure": {"cell": {"a": 5.044, "b": 10.38, "c": 11.067, "beta": 91.23}, "sites": [["Fe", "4c", 0.25, 0.25, 0], ["Fe", "4e", 0, 0.576, 0.25], ["P", "8f", 0.0395, 0.407, 0.5498], ["P", "8f", 0.0605, 0.1032, 0.5241], ["P", "8f", 0.2009, 0.0721, 0.7161], ["P", "8f", 0.201, 0.2326, 0.2075]], "relaxed_in": "r²SCAN", "starting_structure": "a measured one from the Crystallography Open Database", "slab": {"atoms": 120, "thickness_A": 16.5, "surface_cell": {"a": 9.18, "b": 12.26, "gamma": 69.2}}}, "values": {"surface_energy_J_per_m2": 1.14, "ionisation_energy_eV": 5.47, "electron_affinity_eV": 4.37, "ionisation_energy_hse06_eV": 5.83, "electron_affinity_hse06_eV": 4.11, "work_function_eV": 5.28, "gap_at_face_eV": 0.0, "tensile_surface_stress_averaged_over_directions_N_per_m": 0.6, "outer_atoms_move_out_from_slab_middle_A": {"P": {"least": -0.06, "greatest": 0.12}}}, "ground_state": {"method": "r²SCAN", "program": "dft", "energy_above_hull_meV_per_atom": 0, "magnetic_order": "none"}, "notes_on_the_results": {"notes": ["The face has states of its own at the Fermi level. Moments or a larger reconstruction could open a gap and lower the energy.", "The band edges in HSE06 rest on its gap for the crystal, of 1.73 eV. If this gap lies between the filled and the empty d levels of Fe, HSE06 may overstate it, since in pyrite it sets such levels over 1 eV farther apart than GW does (Zhang and Jiang, 2021, Front. Chem. 9, 747972).", "HSE06 was run on a mesh that is coarse for a slab with no gap, so its band edges are less sure."]}, "run_times": {"this_property": ["The learned potential PET-OMat, first guess at the structure, which DFT may not use (20 atoms): 12 s on 4 vCPUs (AMD EPYC).", "The learned potential PET-OMat, screening and relaxations of candidate slabs, 4 runs: from 78 s (at most 128 atoms, 1 face) to 14 min (at most 128 atoms, 15 faces) on 16 vCPUs (AMD EPYC), summing to 19 min.", "r²SCAN single point, 13 runs: from 10 s (40 atoms, 8 k-points, cell with vacuum) to 3.1 min (120 atoms, 30 k-points, cell with vacuum) on 16 vCPUs (AMD EPYC), summing to 13 min.", "r²SCAN single point, 2 runs (20 atoms): 10 s (48 k-points) and 18 s (16 k-points, cell with vacuum) on 4 vCPUs (AMD EPYC).", "r²SCAN relaxation in a fixed cell, 9 runs (cell with vacuum): from 11 s (20 atoms, 12 k-points, 5 steps) to 4.8 min (60 atoms, 32 k-points, 14 steps) on 16 vCPUs (AMD EPYC), summing to 13 min.", "HSE06 single point with band energies (20 atoms, 75 k-points, bands at 5 k-points): 45 s on 16 vCPUs (AMD EPYC).", "r²SCAN single point with band energies, 2 runs (20 atoms, bands at 1 k-point): 8 s (24 k-points) and 14 s (75 k-points) on 4 vCPUs (AMD EPYC).", "r²SCAN single point with band energies, 2 runs (cell with vacuum): 1.8 min (60 atoms, 55 k-points, bands at 22 k-points) and 3.7 min (120 atoms, 30 k-points, bands at 14 k-points) on 16 vCPUs (AMD EPYC).", "HSE06 single point, 3 runs (cell with vacuum): from 39 s (20 atoms, 16 k-points) to 6.3 min (80 atoms, 6 k-points) on 16 vCPUs (AMD EPYC), summing to 9.6 min.", "Together these used 16 vCPU-hours.", "These runs were for 3 cuts of its faces together."]}}